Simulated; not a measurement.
{"subject": "a clean grain boundary", "material": "Ir (fcc)", "boundary": "Σ3 (110) twist boundary", "method": "Plane-wave PAW DFT in our DFT code, at 0 K, without vibrations or spin–orbit coupling. The cell is a periodic bicrystal of 112 atoms, with two equivalent boundaries about 13 Å apart. r²SCAN relaxed its atoms (to 0.01 eV/Å, from a shaken start in place of the program's test for saddles) and its third vector, with the other two held at r²SCAN's bulk lattice. The boundary's energy is the bicrystal's excess over the perfect crystal, on the same k-points in the plane. The work of separation is the energy to part one boundary into two faces in the same repeat, so it has no plastic work and no larger reconstruction. The faces are as the cut leaves them, and may keep part of the boundary. r²SCAN relaxed the faces on a coarser mesh, and their energy is on the bicrystal's. The values in PBEsol and RPBE are single points on r²SCAN's structures, scaled evenly to each method's own bulk volume. The bicrystal's mesh has 60 k-points, a Gaussian smearing of 0.15 eV is extrapolated to none, and the smooth cutoff's middle is 570 eV in r²SCAN, 450 eV in PBEsol and 450 eV in RPBE. The search for lower electronic states was on for these energies.", "search": "Potentials only proposed the structures. 8,459 trials, many with annealing, varied the grains' slide and the boundary's number of atoms, in repeats of up to 2 coincidence cells. Most ran on the learned potential NEP89, and the learned potential PET-MAD ranked the best. The first two searches, which were independent, did not end on the same energy. r²SCAN relaxed 2 candidates, and this is the lowest that ended soundly, or the simplest within 0.003 J/m² plus 0.7% of it. The cut is the weakest that the potential found among 103 flat and wavy ones, with the two weakest compared in r²SCAN.", "lab_check": "This sort missed its lab check, of clean boundaries in metals. The median of three of our higher-energy boundaries stood for a polycrystal. The energies were measured hot, and ours are at 0 K. Works of separation are unchecked.", "our_tests": "These are of samples from all our crystals. Of 62 boundaries searched again, about three times as long and from other seeds, 4 fell by 3 to 5% in energy and no other by over 1%. In 30, grains 1.7 times as thick changed the energy by 1.3% on average (at most 6.5%), and the excess volume by 0.03 Å (10% of its mean). Relaxing 13 again, with no symmetry and the program's own tolerances and test for saddles, left 12 within 0.5%, while one grain of the other transformed. On six, VASP's r²SCAN was within 3% of our DFT code's in the work of separation, and in the energy within 4%, or 0.003 J/m² for a twin of 0.02.", "geometry": {"disorientation_deg": 60.0, "lower_grain's_directions": {"x": "[1-12]", "y": "[1-1-1]"}, "r²SCAN_lattice_constants_A": [3.845, 3.845, 3.845], "in_series": ["twist on (110), at 70.5° (the twist angle)"]}, "boundary_energy_J_m2": {"r²SCAN": 1.29, "PBEsol": 1.432, "RPBE": 1.195}, "work_of_separation_J_m2": {"r²SCAN": 5.38, "PBEsol": 5.7, "RPBE": 4.39}, "agreement": "The methods agree on the sign of the boundary's energy, and span 18% of r²SCAN's value. The methods agree on the sign of the work of separation, and span 24% of r²SCAN's value.", "r²SCAN_form": {"about": "A bond joins atoms within 3.28 Å. An atom is disturbed if its nearest shells, of twelve or more atoms, lie, as a root mean square, over a tenth of the shortest bond from their places in either grain. A hole's radius is the distance from its middle to the nearest nucleus. Counts are for one boundary.", "excess_volume_A3_per_A2": 0.36, "repeat_in_coincidence_cells": 2, "repeat's_area_A2": 62.7, "the_boundary's_plane_is": "no mirror or glide plane", "disturbed_atoms_per_nm2": 38.3, "net_bonds_missing_per_nm2": 25.5, "bonds_cut_in_separation_per_nm2": 44.6, "shortest_distances_A": {"bicrystal": {"Ir–Ir": 2.56}, "bulk": {"Ir–Ir": 2.72}}, "roomiest_hole's_radius_A": {"bicrystal": 2.08, "bulk": 1.92}}, "r²SCAN_sites": {"about": "The 7 most disturbed of the boundary's unlike sites, and then the bulk's.", "columns": ["element", "height_over_the_boundary_A", "in_each_repeat", "bonds", "shortest_bond_A", "mean_bond_A", "voronoi_volume_A3", "bader_charge_e"], "rows": [["Ir", 0.23, 4, 10, 2.57, 2.71, 15.7, 0.01], ["Ir", 1.14, 4, 10, 2.56, 2.7, 15.4, 0.02], ["Ir", 0.96, 2, 11, 2.68, 2.77, 15.9, -0.03], ["Ir", 1.15, 4, 11, 2.57, 2.7, 14.6, -0.02], ["Ir", 2.38, 4, 11, 2.68, 2.74, 15.5, 0.01], ["Ir", 2.52, 4, 11, 2.57, 2.68, 14.2, -0.02], ["Ir", 3.8, 2, 11, 2.69, 2.71, 15.0, 0.02], ["Ir", "bulk", null, 12, 2.72, 2.72, 14.2, 0.0]]}, "r²SCAN_other_forms": [{"repeat_in_coincidence_cells": 1, "boundary_energy_J_m2": 1.303, "excess_volume_A3_per_A2": 0.35}], "r²SCAN_structure": {"about": "The relaxed bicrystal, in Cartesian Å. One boundary lies at z = 13.04, and the other at about 1.", "cell": [[9.418, 0.0, 0.0], [0.0, 6.66, 0.0], [0.002, -2.227, 26.086]], "atoms": ["Ir 6.68 3.31 0.21", "Ir 3.51 1.13 0.21", "Ir 1.90 3.31 0.22", "Ir 8.30 1.14 0.22", "Ir 5.10 5.55 0.41", "Ir 1.21 -0.04 1.13", "Ir 8.99 4.48 1.13", "Ir 5.92 1.16 1.59", "Ir 4.29 3.29 1.60", "Ir 0.40 2.22 2.32", "Ir 3.59 -0.03 2.50", "Ir 6.62 4.46 2.51", "Ir 8.22 -0.02 2.51", "Ir 1.98 4.46 2.52", "Ir 7.39 2.22 3.73", "Ir 2.81 2.22 3.74", "Ir 1.21 0.02 3.78", "Ir 8.99 4.42 3.80", "Ir 5.89 -0.01 3.88", "Ir 4.31 4.45 3.90", "Ir 0.39 2.22 5.11", "Ir 5.11 2.22 5.15", "Ir 3.54 0.02 5.16", "Ir 8.26 0.00 5.18", "Ir 6.67 4.42 5.19", "Ir 1.94 4.44 5.20", "Ir 2.73 2.23 6.48", "Ir 7.47 2.21 6.49", "Ir 1.18 0.01 6.53", "Ir 5.89 -0.01 6.53", "Ir 9.02 4.44 6.55", "Ir 4.31 4.44 6.56", "Ir 5.11 2.22 7.85", "Ir 0.40 2.22 7.85", "Ir 3.52 0.01 7.87", "Ir 8.24 -0.01 7.88", "Ir 1.95 4.45 7.91", "Ir 6.68 4.43 7.92", "Ir 7.48 2.22 9.20", "Ir 2.75 2.24 9.22", "Ir 1.16 0.00 9.22", "Ir 5.88 -0.02 9.24", "Ir 4.31 4.44 9.25", "Ir 9.03 4.44 9.30", "Ir 5.11 2.21 10.51", "Ir 3.53 0.01 10.53", "Ir 0.43 2.24 10.61", "Ir 8.21 -0.02 10.62", "Ir 6.61 4.44 10.67", "Ir 2.03 4.44 10.67", "Ir 7.44 2.20 11.89", "Ir 1.19 0.02 11.89", "Ir 2.80 2.20 11.90", "Ir 5.83 0.03 11.91", "Ir 9.02 4.44 12.09", "Ir 5.13 3.37 12.81", "Ir 3.50 5.50 12.81", "Ir 0.43 2.18 13.27", "Ir 8.21 0.04 13.28", "Ir 4.32 1.11 14.00", "Ir 7.52 3.35 14.18", "Ir 1.12 -1.14 14.18", "Ir 5.90 -1.13 14.19", "Ir 2.74 3.35 14.19", "Ir 6.73 1.11 15.43", "Ir 1.90 1.11 15.43", "Ir 3.50 -1.09 15.47", "Ir 5.14 3.31 15.47", "Ir 8.24 -1.12 15.57", "Ir 0.40 3.34 15.57", "Ir 4.32 1.11 16.80", "Ir 9.03 1.11 16.84", "Ir 1.17 -1.10 16.85", "Ir 7.46 3.31 16.86", "Ir 5.87 -1.11 16.87", "Ir 2.77 3.32 16.87", "Ir 1.98 1.11 18.18", "Ir 6.66 1.10 18.18", "Ir 3.53 -1.11 18.21", "Ir 8.24 -1.11 18.23", "Ir 5.11 3.32 18.23", "Ir 0.40 3.32 18.24", "Ir 4.32 1.11 19.55", "Ir 9.03 1.10 19.55", "Ir 1.18 -1.11 19.57", "Ir 5.89 -1.12 19.57", "Ir 2.75 3.33 19.59", "Ir 7.45 3.32 19.59", "Ir 1.97 1.11 20.90", "Ir 6.67 1.10 20.90", "Ir 8.24 -1.12 20.92", "Ir 3.53 -1.11 20.92", "Ir 0.39 3.33 20.94", "Ir 5.10 3.33 20.94", "Ir 9.02 1.11 22.25", "Ir 4.31 1.11 22.27", "Ir 1.18 -1.11 22.27", "Ir 5.89 -1.12 22.28", "Ir 7.44 3.32 22.32", "Ir 2.76 3.33 22.32", "Ir 6.65 1.11 23.62", "Ir 3.55 -1.11 23.62", "Ir 1.96 1.12 23.63", "Ir 8.25 -1.13 23.64", "Ir 0.39 3.33 23.65", "Ir 5.10 3.33 23.69", "Ir 9.02 1.10 24.92", "Ir 1.18 -1.10 24.93", "Ir 5.92 -1.13 25.02", "Ir 4.28 1.13 25.02", "Ir 7.52 3.33 25.07", "Ir 2.69 3.32 25.07"]}, "run_times": ["search for the boundary's low forms, on the learned potential NEP89 (in LAMMPS) and the learned potential PET-MAD, 4 runs: 818 to 1,090 s each on 16 vCPUs (AMD EPYC).", "r²SCAN relaxation of the bulk, in our DFT code (1 atoms): 14 s on 16 vCPUs (AMD EPYC).", "r²SCAN relaxation of one form of the boundary, with single points of it and of the perfect crystal, in our DFT code, 2 runs (56 to 112 atoms): 179 to 531 s each on 16 vCPUs (AMD EPYC).", "r²SCAN single points of the bicrystal and the perfect crystal, in our DFT code (112 atoms): 1,937 s on 32 vCPUs (AMD EPYC).", "search for the weakest cut, on the learned potential PET-MAD (112 atoms): 115 s on 16 vCPUs (AMD EPYC).", "r²SCAN relaxation and single point of the cleaved cell, in our DFT code, 2 runs (112 atoms): 2,233 to 3,126 s each on 32 vCPUs (AMD EPYC, Intel Xeon).", "PBEsol relaxation of the bulk, in our DFT code (1 atoms): 16 s on 16 vCPUs (AMD EPYC).", "PBEsol single points of the bicrystal and the perfect crystal, in our DFT code, in which at least one calculation stopped for want of memory: 814 s on 16 vCPUs (AMD EPYC).", "PBEsol single points of the bicrystal and the perfect crystal, in our DFT code (112 atoms): 854 s on 32 vCPUs (AMD EPYC).", "PBEsol single point of the cleaved cell, in our DFT code (112 atoms): 468 s on 32 vCPUs (AMD EPYC).", "RPBE relaxation of the bulk, in our DFT code (1 atoms): 12 s on 16 vCPUs (AMD EPYC).", "RPBE single points of the bicrystal and the perfect crystal, in our DFT code, in which at least one calculation stopped for want of memory: 836 s on 16 vCPUs (AMD EPYC).", "RPBE single points of the bicrystal and the perfect crystal, in our DFT code (112 atoms): 953 s on 32 vCPUs (AMD EPYC).", "RPBE single point of the cleaved cell, in our DFT code (112 atoms): 561 s on 32 vCPUs (AMD EPYC).", "r²SCAN single points of the bicrystal and the perfect crystal, in our DFT code (30 atoms): 1,116 s on 16 vCPUs (AMD EPYC)."]}